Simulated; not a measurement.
{"material": "amorphous Ge₄₄Si₁₆Se₄₀", "family": "infrared chalcogenide glasses", "design": {"base": "Ge", "second": "Si", "second_percent": 16, "third": "Se", "third_percent": 40, "fourth": null, "fourth_percent": 0}, "nominal_atomic_percent": {"Ge": 44.0, "Se": 40.0, "Si": 16.0}, "method": "A learned potential (a NEP) cooled 6 melts of about 100 atoms (starting temperature 1200 K) at 0.7 K/ps, under 0.3 GPa, and another, PET-MAD, annealed them. r²SCAN+rVV10 then relaxed each glass's atoms and volume at 0 K. The melts were cooled under a load, which was chosen to bring six trial glasses near their measured densities. So fast a quench leaves more disorder than a real glass has, and the composition may really crystallise or unmix. VASP then calculated the cells in r²SCAN+rVV10 at one k-point, without spin. A cell counts as relaxed if no force is over 0.15 eV/Å. A learned potential proposes how the ions follow a strain or a field, and directions in which it slides are pinned. That can leave one cell's modulus a fifth too high. The moduli are Voigt's averages, an upper bound. Neighbours are counted within 0.4 Å of the sum of their covalent radii but not across four-membered rings, and their means are over the atoms. The mean bond length averages each kind of bond's median. The formation energy is from the elements' crystals and molecules, whose runs had their own cutoff and k-meshes, with no correction. The electrons' responses are plain r²SCAN's. The spectrum is of independent electrons on a finer mesh, with the empty bands raised by HSE06's shift. Tauc's line is fitted where α is 100,000 to 400,000 per cm. The index is at 1550 nm, from that spectrum alone. The index leaves out the defects' absorption, below the Tauc gap or under 0.25 eV in r²SCAN. A nearly gapless cell's index can be a fifth from the others'.", "check_against_measurements": {"summary": "Against measurements on chalcogenide films and glasses, this method's mean error, and its root-mean-square error in a change, were: density 3% low and 4% (32 cases, and 1 with no value); Young's modulus 14% low and 20% (32 cases); index 7% high and 11% (18 cases); dielectric constant κ 4% high and 24% (8 cases, and 2 with no value); Tauc gap 22% low and 29% (27 cases). Over amorphous materials of all sorts, they were 1% high and 2% for 50 bond lengths, and 1% high and 13% for 53 coordination numbers. Between like materials the Tauc gap did no better than predicting no change. There were too few cases to judge dielectric constant κ. No formation energy or thermal conductivity was compared.", "properties": {"density": {"bar": "met", "least_change_taken_as_resolved": "10%"}, "Young's modulus": {"bar": "missed, with an error in a change of 20%, against a bar of 13% and 44% for predicting no change", "least_change_taken_as_resolved": "22%"}, "refractive index": {"bar": "missed, with an error in a change of 11%, against a bar of 3.5% and 22% for predicting no change", "least_change_taken_as_resolved": "13%"}, "mean bond length": {"bar": "missed, with an error in a change of 2.7% among films, against a bar of 2% and 22% for predicting no change", "least_change_taken_as_resolved": "4%"}, "mean coordination number": {"bar": "missed, with an error in a change of 13% (15% among films), against a bar of 10% and 69% for predicting no change", "least_change_taken_as_resolved": "17%"}}, "failed": {"Tauc gap, between like materials": "an error in a change of 29%, against a bar of 9% and 24% for predicting no change"}}, "remarks": ["Tauc's line is fitted to the cells' mean r²SCAN spectrum of independent electrons, raised by that much, where α is 100,000 to 400,000 cm⁻¹."], "density_g_per_cm3": {"mean": 4.426, "standard_error": 0.045, "cells": 6}, "youngs_modulus_gpa": {"mean": 43.487, "standard_error": 2.543, "cells": 6}, "refractive_index": {"mean": 3.538, "standard_error": 0.041, "cells": 4}, "static_dielectric_constant": {"mean": 15.435, "standard_error": 0.064, "cells": 3}, "tauc_gap_ev": {"mean": 0.919, "standard_error": 0.054, "cells": 4}, "mean_coordination": {"mean": 3.207, "standard_error": 0.007, "cells": 6}, "mean_bond_length_angstrom": {"mean": 2.426, "standard_error": 0.002, "cells": 6}, "formation_energy_ev_per_atom": {"mean": -0.095, "standard_error": 0.004, "cells": 6}, "reuss_lower_bound_on_youngs_modulus_gpa": 41.202, "neighbours": {"Ge": {"Ge": {"number": 2.22, "median_distance_angstrom": 2.494}, "Se": {"number": 1.189, "median_distance_angstrom": 2.462}, "Si": {"number": 0.409, "median_distance_angstrom": 2.415}}, "Se": {"Ge": {"number": 1.308, "median_distance_angstrom": 2.462}, "Si": {"number": 0.908, "median_distance_angstrom": 2.294}}, "Si": {"Ge": {"number": 1.125, "median_distance_angstrom": 2.415}, "Se": {"number": 2.271, "median_distance_angstrom": 2.294}, "Si": {"number": 0.604, "median_distance_angstrom": 2.361}}}, "spectrum": {"note": "Near and below the gap it includes the defect states that so fast a quench leaves.", "photon_energy_ev": [0.4, 0.9, 1.4, 1.9, 2.4, 2.9, 3.4, 3.9], "epsilon_2": [0.0, 1.55, 3.123, 5.519, 7.562, 9.165, 10.836, 11.701]}, "notes_on_the_results": {"remarks": ["Cell 2 gave no response to a field. Its ε∞ was very uneven or far too large, as a level in the gap can make it, and is left out.", "HSE06's highest filled and lowest empty levels at Γ, which may be a defect's, lie 0.87, 0.51, 0.89, 1.02 eV apart in the cells. It puts the six levels on each side of the gap 0.36 eV further apart, on average, than r²SCAN does.", "The cells' own indices are 3.522, 3.654, 3.467, 3.506, and those cells' mean density is 4.442 g/cm³."]}, "run_times": ["melt and quench on a learned NEP in LAMMPS, and an anneal on PET-MAD-S 1.6, 6 runs (100 atoms): 1,287 to 1,523 s each on 4 vCPUs (AMD EPYC).", "r²SCAN+rVV10 relaxation in VASP, 6 runs (100 atoms): 479 to 1,240 s each on 16 vCPUs (AMD EPYC).", "r²SCAN response to a field in VASP, 4 runs (100 atoms): 2,576 to 3,291 s each on 16 vCPUs (AMD EPYC).", "r²SCAN+rVV10 force constants in VASP, 4 runs (100 atoms): 429 to 514 s each on 16 vCPUs (AMD EPYC, Intel Xeon).", "r²SCAN+rVV10 elastic constants in VASP, 6 runs (100 atoms): 554 to 1,421 s each on 16 vCPUs (AMD EPYC, Intel Xeon).", "HSE06 levels in VASP, 4 runs (100 atoms): 154 to 161 s each on 16 vCPUs (AMD EPYC).", "r²SCAN optical spectrum in VASP, 4 runs (100 atoms): 303 to 621 s each on 16 vCPUs (AMD EPYC, Intel Xeon)."]}